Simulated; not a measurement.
{"formula": "Al2CS", "space_group": "P-4m2", "property": "point defect", "of": {"defect": "C on Al's site"}, "method": {"name": "HSE06 supercell at one k-point, with the atoms held where r²SCAN left them after a search in PBEsol, and corrected for its size", "program": "VASP 6.6.1, with our DFT code for the band gap and the permittivities, and pydefect 0.10.1 for the correction"}, "notes": ["Charges from +1 to −1 were calculated, in a supercell of 64 atoms whose images lie 10.3 Å apart. There, at one mean-value k-point, away from Γ, VASP relaxed ten defect structures with PBEsol, and then, with r²SCAN, the best at each charge that the defect held. A relaxation stops, often at its first step in the second functional, once it is predicted to gain under 4 meV more in the first or 8 meV in the second, and that gain is counted. One that runs out of steps may have up to 50 meV left. The size correction (after Kumagai and Oba) uses a static permittivity of 9.4 to 11.0 by axis.", "Only the nearest neighbours are listed, so longer bonds may be left out.", "A shallow level's depth isn't the hybrid's own, since the model takes its mass and permittivity from the study in r²SCAN."], "caution": "Some of these results are doubtful; see the notes after them.", "values": {"host_band_gap_eV": 1.19, "stable_charges": [1, 0], "transition_levels": [{"charges": "+1/0", "above_valence_band_eV": 1.15, "below_conduction_band_eV": 0.04, "kind": "shallow donor"}]}, "structure": {"cell": {"a": 3.443, "c": 5.131}, "sites": [["Al", "2g", 0, 0.5, 0.1885], ["C", "1a", 0, 0, 0], ["S", "1c", 0.5, 0.5, 0.5]], "relaxed_in": "r²SCAN", "starting_structure": "a calculated one from the Open Quantum Materials Database"}, "ground_state": {"method": "r²SCAN", "program": "our DFT code", "energy_above_hull_meV_per_atom": 48, "magnetic_order": "none"}, "notes_on_the_results": {"notes": ["VASP then ran HSE06 on two of the defect's structures and on the perfect cell, with the atoms held. Those are the states that were stable in r²SCAN or might become so, and the hybrid hasn't tested any other charge. The valence-band top is the perfect cell's highest level, moved by r²SCAN's step from its k-point to the true top, and the gap of 1.2 eV is HSE06's by our DFT code.", "As the Fermi level rises through the gap, the defect's charge goes from +1 to 0. (+1/0) is shallow: no deeper state of its electron was found, and a hydrogen-like model with a calculated band mass of 0.28 free-electron masses binds it by roughly 0.039 eV. No negative state was found to be stable in the gap.", "Counting from the valence-band top, the study from r²SCAN's energies, in the same gap, has (+1/0) shallow, about 0.039 eV from the conduction-band bottom by a hydrogen-like model.", "At a charge of +1, it has 2 C at 1.36 Å, where Al had 2 C at 1.97 Å and 2 S at 2.35 Å (of which 2 S are now 3.03 Å away), and lies 0.9 Å off the site.", "At a charge of −1 the extra electrons spread widely from each of the search's usual starting structures that settled in PBEsol, whose conduction band lies too low. So four distorted starting structures were relaxed again at a k-point where that band lies 1.23 eV higher. The lowest structure that kept those electrons localised wasn't the best at that charge back at the usual k-point. A DX centre isn't ruled out.", "The remaining notes are on the crystal's structure and ground state.", "The crystal lies 48 meV per atom above another structure of this formula, one from OQMD in space group I-42d.", "At its size, the gap in r²SCAN is typically 20 to 40% too narrow, by our tests, and can be under half the real one."], "on_the_method": {"known_error": "This sort of defect wasn't checked systematically, but donors' levels deeper than 0.1 eV were 0.3 eV from measured ones on average, and anion vacancies' 0.5 eV."}}, "run_times": {"this_property": ["Our DFT code, r²SCAN single point (4 atoms, 150 k-points): 5 s on 4 vCPUs (Intel Xeon).", "Our DFT code, HSE06 single point with band energies (4 atoms, 256 k-points, bands at 1 k-point): 13 s on 16 vCPUs (Intel Xeon).", "Our DFT code, r²SCAN single point with band energies (4 atoms, 432 k-points, bands at 4 k-points): 8 s on 4 vCPUs (Intel Xeon).", "Our DFT code, r²SCAN DFPT Γ-point phonons, permittivity and Born charges with their ground state (4 atoms, 256 k-points, further k-points of its own for the field's response): 20 s on 4 vCPUs (AMD EPYC).", "pydefect, finite-size charge corrections, 12 runs: 2 to 3 s each on 4 vCPUs, summing to 27 s.", "Its runs, timed or not, include those on the perfect crystal, and the semilocal search for the defect's structures."]}}